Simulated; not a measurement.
{"formula": "LaScO3", "space_group": "Pnma", "property": "point defect", "of": {"defect": "O vacancy", "site": ["O", "4c", 0.4679, 0.25, 0.598]}, "method": {"name": "r²SCAN supercell at one k-point, searched from several starting structures in PBEsol, corrected for its size, and set against HSE06's band edges", "program": "VASP 6.6.1, with our DFT code for the band edges and the permittivity, and pydefect 0.10.1 for the correction", "known_error": "Seven anion vacancies' levels were 0.6 eV from measured ones on average; formation energies were 0.5 eV off for Schottky and Frenkel pairs, nearly all in halides, and a like calculation of neutral oxygen vacancies was 0.8 eV off."}, "notes": ["The remaining notes are on the crystal's structure and ground state.", "The gap in r²SCAN is typically 20 to 30% too narrow, by our tests."], "caution": "Some of these results are doubtful; see the notes after them.", "values": {"host_band_gap_eV": 5.85, "stable_charges": [2, 1, 0], "further_charges_may_be_stable": true, "transition_levels": [{"charges": "+2/+1", "above_valence_band_eV": 3.19, "below_conduction_band_eV": 2.66}, {"charges": "+1/0", "above_valence_band_eV": 4.15, "below_conduction_band_eV": 1.7}], "formation_energy_with_fermi_level_at_valence_band_top_eV": {"+2": -6.81, "+1": -3.63, "0": 0.52}, "formation_energy_with_fermi_level_in_mid_gap_eV": -0.96, "growth_for_these_energies": {"favours_the_defect": "most", "chemical_potentials_from_elements_at_0_K_eV": {"O": -6.35}, "in_equilibrium_with": ["elemental La", "solid Sc₂O₃ from the Materials Project"]}, "opposite_growth": {"chemical_potentials_from_elements_at_0_K_eV": {"O": -1.1}, "in_equilibrium_with": ["O₂ gas at 1000 K and 1 bar"], "adds_to_formation_energy_eV": 5.25}, "unpaired_electrons": {"+2": 0, "+1": 1, "0": 0}, "capture_of_a_carrier": {"charge_before": 1, "captures": "hole", "zero_phonon_line_eV": 3.19, "relaxation_energy_eV": 0.83, "mean_phonon_energy_meV": 54, "huang_rhys_factor": 15.3, "classical_barrier_to_nonradiative_capture_eV": 1.67, "emission_peak_if_radiative_eV": 2.36, "emission_width_at_300_K_eV": 0.57}}, "structure": {"cell": {"a": 5.796, "b": 8.097, "c": 5.678}, "sites": [["La", "4c", 0.0438, 0.25, 0.4891], ["Sc", "4a", 0, 0, 0], ["O", "4c", 0.4679, 0.25, 0.598], ["O", "8d", 0.2042, 0.5522, 0.7043]], "relaxed_in": "r²SCAN", "starting_structure": "a measured one from the Crystallography Open Database"}, "ground_state": {"method": "r²SCAN", "program": "our DFT code", "energy_above_hull_meV_per_atom": 0, "magnetic_order": "none"}, "notes_on_the_results": {"notes": ["Charges from +2 to 0 were calculated, in a supercell of 80 atoms whose images lie 11.4 Å apart. There, at one mean-value k-point, away from Γ, VASP relaxed six defect structures with PBEsol, and then, with r²SCAN, the best at each charge that the defect held. A relaxation stops, often at its first step in the second functional, once it is predicted to gain under 4 meV more in the first or 8 meV in the second, and that gain is counted. One that runs out of steps may have up to 50 meV left. The size correction (after Kumagai and Oba) uses a static permittivity of 29 to 31 by axis. Of two sites it is on the one that is lowest at a charge of +2, by 0.07 eV in PBEsol. Its other charges were started only there, and on another site its levels may differ.", "Aligned by the mean electrostatic potential, HSE06's valence-band top lies 0.70 eV below r²SCAN's, and its conduction-band bottom 0.62 eV above r²SCAN's, whose gap is 4.53 eV with the supercell's settings. Unless it is said below, a deep level stays put while those edges move, so its depth changes by that edge's shift.", "At a charge of +2, its 2 nearest Sc (at first 2.11 Å away) move about 0.2 Å outwards, and its 2 nearest La (at first 2.39 to 2.53 Å away) move about 0.15 Å outwards. At a charge of +1, with one unpaired electron and 70% of the atoms' spin on two La and two Sc, its 2 nearest Sc (at first 2.11 Å away) move about 0.1 Å outwards, and its 2 nearest La (at first 2.39 to 2.53 Å away) move about 0.1 Å outwards. At a charge of 0, its 2 nearest Sc (at first 2.11 Å away) move by under 0.05 Å on average, and its 2 nearest La (at first 2.39 to 2.53 Å away) move about 0.05 Å outwards.", "At a charge of +1 the defect can capture a hole from the valence-band top, which frees 3.19 eV. The atoms then move, by 2.2 amu^½ Å in mass-weighted distance, and give 0.83 eV to phonons, so the emission peaks at 2.36 eV. Of that relaxation, 0.33 eV is the correction for the cell's size, mostly for the ions' polarisation beyond it. The motion and its forces are only those within the cell. By the forces that set off that motion, the phonons' mean energy is 54 meV, and so the Huang–Rhys factor is 15. That makes the band 0.50 eV wide at half its height in the cold, and 0.57 eV at 300 K. The two states' parabolas cross 1.7 eV up, which is the classical barrier to capture without light. Any error in HSE06's gap passes into these energies. Stiff modes rule the phonons' mean energy, so the Huang–Rhys factor is a lower bound. The hole is taken from its band's edge, though by this method it first traps itself in this crystal, by 0.35 eV, which would lower the zero-phonon line by as much. In our tests in GaN, this method's emission peaks were 0.15 to 0.9 eV too low.", "Much of the conduction-band bottom lies on La, whose 4f levels r²SCAN misplaces, so the defect's levels are less sure than usual. No run was made at a negative charge, since the search stops where PBEsol shows no level of the defect's own for more electrons, so such a state isn't ruled out.", "O₂ is taken as no richer than at 1000 K and 1 bar, and all else is at 0 K. With the Fermi level less than 3.63 eV above the valence-band top its energy is below zero, so it would form until it had pushed the Fermi level back.", "HSE06 often makes so wide a gap too narrow, by a few tenths of an eV or, in the widest, by over 2 eV, so levels may lie further from one edge or both than is given, and one just inside the true gap may be missed. The edges' error also passes into the formation energies of charged states, and of those with a shallow or localised carrier."]}, "run_times": {"this_property": ["Our DFT code, r²SCAN single point (20 atoms, 36 k-points): 10 s on 4 vCPUs (AMD EPYC).", "Our DFT code, HSE06 single point with band energies (20 atoms, 24 k-points, bands at 4 k-points): 71 s on 16 vCPUs (AMD EPYC).", "Our DFT code, r²SCAN single point with band energies (20 atoms, 90 k-points, bands at 4 k-points): 12 s on 4 vCPUs (AMD EPYC).", "Our DFT code, r²SCAN DFPT Γ-point phonons, permittivity and Born charges with their ground state (20 atoms, 36 k-points, further k-points of its own for the field's response): 31 s on 16 vCPUs (AMD EPYC).", "pydefect, finite-size charge corrections, 8 runs: 2 to 3 s each on 4 vCPUs (AMD EPYC), summing to 18 s.", "Its runs, timed or not, include those on the perfect crystal, and any on an element, but not those behind its hull of competing phases."]}}